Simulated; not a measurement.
{"formula": "UO2(SeO3)", "space_group": "P2_1/m", "property": "effective masses", "method": {"name": "r²SCAN+rVV10 without spin–orbit coupling or phonons, as the bare bands' conductivity masses, averaged over each edge's carriers at 300 K", "program": "The DFT code and BoltzTraP2 26.3.1"}, "notes": ["The layers lie in the ab plane.", "A carrier's mass is the harmonic mean over directions.", "The distance to the next band is the least at one k-point, among the states within 0.1 eV of the edge.", "A density-of-states mass gives the effective density of states at 300 K, and can lie under the conductivity mass where a band isn't parabolic.", "Values are capped at 50 mₑ. A heavier mass is only rough, and the interpolation's noise can make it far too light.", "In reality an actinide's 5f bands are much changed by spin–orbit coupling and by correlation, which are left out, so the figures for any edge that is made of them are only a rough guide.", "Coordinates of k are in the reciprocal axes of the conventional cell.", "The remaining notes are on the crystal's structure and ground state.", "Where empty 5f levels set the gap, that in r²SCAN+rVV10 can be far narrower than a hybrid functional's, and we haven't tested it against measurement.", "With spin–orbit coupling a gap in r²SCAN+rVV10 is usually too narrow, so it needn't be nearer the real one than the gap without."], "caution": "Some of these results are doubtful; see the notes after them.", "structure": {"cell": {"a": 4.231, "b": 9.284, "c": 5.282, "beta": 93.17}, "sites": [["U", "2a", 0, 0, 0], ["Se", "2e", 0.3944, 0.25, 0.6739], ["O", "2e", 0.0191, 0.25, 0.782], ["O", "4f", 0.0159, 0.0961, 0.29], ["O", "4f", 0.4991, 0.6041, 0.1406]], "relaxed_in": "r²SCAN+rVV10", "starting_structure": "a measured one from the Crystallography Open Database"}, "values": {"electron_mass_mₑ": 40, "electron_masses_by_direction_mₑ": {"along a": 20, "along b": 43, "normal to the ab plane": "over 50"}, "electron_mass_within_layers_mₑ": 28, "electron_density_of_states_mass_mₑ": 24, "effective_density_of_conduction_states_at_300_K_per_cm3": 3e+21, "conduction_bottom_at": "zone-boundary point k = (0.5, 0, 0)", "distance_to_the_next_conduction_band_eV": 0.0, "hole_mass_mₑ": 3.0, "hole_masses_by_direction_mₑ": {"along b": 1.8, "at 12° from [101]": 3.3, "along [10−1]": 6.8}, "hole_mass_within_layers_mₑ": 2.6, "hole_density_of_states_mass_mₑ": 3.3, "effective_density_of_valence_states_at_300_K_per_cm3": 1.5e+20, "valence_top_at": "Γ", "distance_to_the_next_valence_band_eV": 0.18}, "ground_state": {"method": "r²SCAN+rVV10", "program": "dft", "energy_above_hull_meV_per_atom": 0, "magnetic_order": "none"}, "notes_on_the_results": {"notes": ["Electrons, whose edge lies at the zone-boundary point k = (0.5, 0, 0): 20.2 mₑ along a, 42.7 along b and 550 normal to the ab plane, with a harmonic mean of 40.2. Within the layers the mass runs from 20.2 mₑ along a to 42.7 along b, with a harmonic mean of 27.5. Their density-of-states mass, with all bands and valleys, is 24.0 mₑ. At the edge's own wavevector, the next band lies 0.05 eV higher. Among the states within 0.1 eV of the edge, that vertical distance falls to zero.", "With spin–orbit coupling the conduction bottom is at Γ, so the electrons' masses may differ from these."], "on_the_method": {"known_error": "We have no test on bands as narrow as its electrons' and holes', whose masses depend strongly on the functional, and whose real carriers often hop as small polarons."}}, "run_times": {"this_property": ["r²SCAN+rVV10 single point with band energies, 5 runs (14 atoms, 48 k-points): from 14 s (bands at 84 k-points) to 25 s (bands at 320 k-points) on 16 vCPUs (AMD EPYC), summing to 94 s.", "BoltzTraP2, band interpolation and Boltzmann transport (14 atoms, 12 bands, 549 irreducible k-points): 7 s on 4 vCPUs (AMD EPYC).", "Together these used 26 vCPU-minutes."]}}